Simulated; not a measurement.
{"formula": "Hf2FeGa", "space_group": "P4/mmm", "property": "magnetic moments under pressure", "method": {"name": "r²SCAN, from cells of slightly less and more volume with the shape and atoms relaxed, at 0 K", "program": "dft", "known_error": "In our tests of r²SCAN on three strongly magnetic metals, the net moment's fall with pressure was within 12% of the measured one in two of them, but three times too small in YFe₂, and in 29 crystals whose d ln m/d ln V was 1 or more, another meta-GGA found no magnetic order in half, and typically differed by a factor of two in the rest."}, "notes": ["The values leave out spin–orbit coupling.", "The remaining notes are on the crystal's structure and ground state.", "r²SCAN puts the magnetic metals Cr, Fe and Co too low in energy beside many of their compounds, so one that has been made can seem unstable, most of all where that element is among its competing phases.", "r²SCAN can give a metal moments that are too large, or that the real one lacks, and can choose the wrong order."], "values": {"log_moment_slope_with_log_volume": 1.57, "hydrostatic_bulk_modulus_GPa": 134}, "structure": {"cell": {"a": 3.258, "c": 6.442}, "sites": [["Hf", "2g", 0, 0, 0.2339], ["Fe", "1c", 0.5, 0.5, 0], ["Ga", "1d", 0.5, 0.5, 0.5]], "relaxed_in": "r²SCAN", "starting_structure": "a calculated one from the Alexandria database"}, "ground_state": {"method": "r²SCAN", "program": "dft", "energy_above_hull_meV_per_atom": 101, "magnetic_order": "antiferromagnetic"}, "notes_on_the_results": {"notes": ["With 2% less and more volume (steps of 0.02 in ln V), and the shape and atoms relaxed, in the same magnetic order, the pressure changes by +2.80 and −2.57 GPa, which is a bulk modulus of 134 GPa. Each 1% of volume changes a by 0.32% and c by 0.35%.", "The integral of the spin density's size, which is 0.69 μB per atom, changes by −3.11% when squeezed and by +3.16% when stretched, so d ln m/d ln V is 1.57."]}, "run_times": {"this_property": ["r²SCAN relaxation in a fixed cell, 5 runs (8 atoms, 676 k-points, spin-polarised): from 21 s (1 step) to 31 s (3 steps) on 16 vCPUs (Intel Xeon), summing to 2.1 min."]}}